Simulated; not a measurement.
{"title": "A matched pair for the selective deposition of Ru: Ru(EtCp)(dmpd), with pyridine as the inhibitor, on TiN(100) and on Si₃N₄", "precursor": "Ru(EtCp)(dmpd) [(2,4-dimethylpentadienyl)(ethylcyclopentadienyl)ruthenium]", "inhibitor": "pyridine", "co-reactant": "H₂ [hydrogen]", "series": ["Selective deposition: each precursor, after pyridine, on two surfaces. The first is bare TiN(100), and the second is amorphous Si₃N₄ with 4.3 NH₂ and 4.3 NH per nm²", "Selective deposition: Ru(EtCp)(dmpd) [(2,4-dimethylpentadienyl)(ethylcyclopentadienyl)ruthenium], after each inhibitor, on two surfaces. The first is bare TiN(100), and the second is amorphous Si₃N₄ with 4.3 NH₂ and 4.3 NH per nm²"], "method": "Plane-wave PAW DFT, on periodic slabs. Learned potentials quenched any glass and proposed the poses and paths, and r²SCAN+rVV10 refined the lowest, so it gives the structures, bond lengths and charges. The other functionals' energies are single points on those structures, with hybrids only where the slab has a gap. A lower pose or path may exist, and only a few sorts of first reaction were searched. On a layer those were up to three sorts at what is left of the surface, and one attack on the inhibitor.", "known_errors": "Such calculations failed our test of whether they predict a measured selectivity. A kinetic rule, which we fixed beforehand, turned their energies into a call of growth on one surface, on the other, or with no selectivity. It was right for 22 of 50 published cases (44%), where always saying “no selectivity” is right for 25. Of the 25 selective cases it got 6 and had 3 backwards, and it called 9 of the other 25 selective. Where all the functionals agreed it was right for 19 of 38. On 24 further cases it got 11, as does that same guess. This tests the slabs, the energies and that rule together, and says nothing of any one energy's accuracy. The simpler comparisons of rates that are given here weren't tested themselves, and neither they nor the methods' agreement should be read as a forecast of whether or where a film grows. Each surface is one small, ideal patch, which is taken to stay as it is. A rate is that of the most reactive site that was found, however scarce, so a face with few such sites can seem as reactive as one with many. Steps, grain boundaries, dirt, later reactions, the precursor's decomposition in the gas and the growth of nuclei are left out, so a ratio of first steps' rates isn't a film's selectivity. This method's transition states missed our check against measurements: r²SCAN+rVV10 put 18 of 19, mostly of small molecules on silicon and metals, lower against the gas than experiments do, and was off by 0.38 eV on average (76% of their mean size, or 3.7 decades in a rate at 250 °C), and rev-vdW-DF2 by 0.30 eV (59%). A second check judged r²SCAN+rVV10's mean errors by pass marks that we fixed beforehand. Its measurements are mostly of small molecules, and its desorptions mostly of weakly bound ones, near 200 K. The 55 free-energy barriers to desorption from metals were 22% off, mostly too high, which passes, but is no better than guessing one value for all (rev-vdW-DF2 was 30% off, mostly too low, and misses). Without Au and Ag r²SCAN+rVV10's error is 32%, which would miss. The 31 on bare oxides and graphite were 18% off, which passes (rev-vdW-DF2 was 29% off, and misses). The 20 prefactors of desorption were 1.5 decades off, mostly too high, which only just passes, but is no better than guessing one value for all. The 16 free-energy barriers to a first reaction on metals were 26% off, mostly too low, which misses (rev-vdW-DF2 was 26% off, mostly too low, and misses). The 14 free-energy barriers to a layer's decomposition on metals were 51% off, mostly too high, which misses, and is no better than guessing one value for all (rev-vdW-DF2 was 50% off, and misses). The worst was four times too high, in a perfect layer that left its fragments no free site, and 3 more layers gave no value. The 10 chances that a precursor reacts at a collision were 4.2 decades off, too high in 8, which misses, and is no better than guessing one value for all (rev-vdW-DF2 was 4.0 decades off, too high in 8, and misses). About half of those references are our estimates from the dose that saturates a face, whereas the calculation is for its best site. The 12 chances that H₂ or CH₄ reacts at a collision with a metal were 1.6 decades off, too high in 12, which passes (rev-vdW-DF2 was 1.0 decades off, too high in 10, and passes). The 43 full layers' densities were 27% off, which misses. On metals the outcome was right for 42 of 43 molecules that react on heating, and 18 of 27 that leave whole, which misses. Another 5 of its slowest cases hadn't ended. No rate was checked for a precursor of Mo, Ru or Hf, on a native oxide, or for any precursor on a layer. The Si₃N₄ slab isn't in its lowest form. The values here count from the slab as it was prepared, unless they say otherwise.", "definitions": "Energies are electronic ones, in eV, with no zero-point term. A binding energy, a top and a reaction energy count from the surface and the molecule apart, and are negative where they lie lower. A reaction's top is its highest saddle, or what stands in for one, and its products may lie higher still. Its barrier is that top above the whole molecule's bound state, as it's given. No barrier was searched between that state and the gas or a path's start, so the desorption barrier is taken as the binding's size. A reaction's values are those of the site where its path was followed, and its product may lie lower at another. A table of the fastest reaction's rates takes each method's own fastest at each temperature. But on a layer each reaction's way in from the gas was followed too, and gives the top where it's the harder step. A layer's loss counts from the intact layer, with any co-reactant apart. It's that of one of the better-held molecules, so a weaker one may go sooner, and the last ones later. A method that has no value for it is given r²SCAN+rVV10's in the fates. Those and the uptakes are a freshly dosed layer's, before any co-reactant. A star marks what is bound to the surface, and ·H a molecule or ligand that has taken up a hydrogen.", "rates": {"about": "Rates are by transition-state theory, from each named method's energies on r²SCAN+rVV10's structures, with a value for each temperature. The spread is the range of the methods' logarithms. rev-vdW-DF2 and optB88-vdW are close kin, so their agreement shows little. Gases are ideal, with their translation, rigid rotation, symmetry number and spin. Calculated vibrations are r²SCAN+rVV10's harmonic ones, of the whole molecule and of the surface's light atoms that it engages. A small imaginary one counts as real, and any under 50 cm⁻¹ is raised to that. Estimated vibrations come from a rule of ours, which turns a gas's rigid motions into soft vibrations and is fitted to calculated ones, so their prefactors are only typical ones. On 919 calculated states, most of them outside that fit, it misses the free energy's thermal part by 12% on average (about 13-fold in a rate at 280 °C), and by far more with bulky ligands, so it's shifted to match a like calculated state where there is one. For a bulky precursor that is bonded or reacting on an insulator's layer, that shift instead comes from fits of ours to how tightly its structure is held, made on about 4,000 calculated states. With each face left out in turn, they miss those states' thermal part by 5% on average (about threefold in a rate at 250 °C). They're less sure in the most crowded states, and at a top that is no saddle. On a conductor's layer the same fits are used, and are less sure, since they were made on insulators. They're corrected there by half of their mean miss on the clean face, for that precursor or else for others. Every site is taken to cover 0.2 nm², to match the calculated one, to ignore its neighbours and to trap each molecule that strikes it while it's empty. Desorption follows from that by detailed balance. “At once” marks a constant over kT/h, about 10¹³ s⁻¹, where this theory fails and no spread is given. A reaction's rate is how fast an unreacted site is converted for good, if that were its only reaction. A product can fall back until its by-product leaves, or until a further step uses it up, which is assumed to take a second. Only the time that a site spends unreacted is counted, so a rate can exceed that step's. A layer's group that leaves as a molecule counts as lost only once it's in the gas. An H atom that splits off an arriving molecule on a metal is assumed not to return. The rate includes the wait for a molecule, so it can't exceed the collisions, and methods that all reach that limit may still differ on the barrier. Tunnelling, other conformers and a weakly bound molecule's free gliding are left out, so the spread isn't the whole error. These are single steps on an ideal face, and not rates of growth.", "celsius": [150, 250, 350], "pressures_Pa": {"precursor": 10, "inhibitor": 100, "co-reactant": 100}}, "surfaces": {"TiN(100)": {"is": "bare TiN(100)", "work_function_eV": {"r²SCAN+rVV10": 2.79}}, "Si₃N₄": {"is": "amorphous Si₃N₄ with 4.3 NH₂ and 4.3 NH per nm²", "note": "This is one patch of 1.2 nm² of one glass, whose sites differ from each other and from other patches'. Its top has tetrahedra that share an edge, which may be unusually reactive.", "slab's_band_edges_from_the_vacuum_eV": {"r²SCAN+rVV10": {"highest_filled": -4.53, "lowest_empty": -0.76}, "HSE06-D3(BJ)": {"highest_filled": -5.15, "lowest_empty": -0.75}}}}, "precursor_on_the_clean_surfaces": {"TiN(100)": {"cell": "1.16 nm², 104 atoms before the gas, 3×3 k-points and 510 eV", "whole_molecule": {"held_by": "no bond or hydrogen bond, going by distances", "shortest_distances_Å": {"its H to the face's Ti": 2.2}, "bader_charge_of_the_bound_molecule_e": -0.08, "binding_energy_eV": {"r²SCAN+rVV10": -1.18, "rev-vdW-DF2": -0.95, "optB88-vdW": -1.2, "spread": "0.25 eV (21%)"}, "vibrations": "calculated", "desorption": {"log10_prefactor_per_second_at_250_C": 17.9, "log10_rate_constant_per_second": {"r²SCAN+rVV10": [4.9, 7.4, 9.0], "rev-vdW-DF2": [7.6, 9.6, 10.9], "optB88-vdW": [4.7, 7.3, 8.9], "spread": [2.9, 2.3, 2.0]}}}, "fastest_reaction_by_r²SCAN+rVV10_at_250_C": {"equation": "Ru(EtCp)(dmpd) → Ru(EtCp)* + dmpd*", "doubts": ["Some of these results are doubtful; see the notes after them."], "sort": "scission of its Ru–dmpd bond", "lengths_at_its_top_Å": {"Ru–C, parting": 4.51}, "bader_charge_of_the_gas's_atoms_at_its_end_e": -1.0, "reaction_energy_eV": {"r²SCAN+rVV10": -1.68, "rev-vdW-DF2": -1.23, "optB88-vdW": -1.62, "spread": "0.45 eV (27%)"}, "vibrations": "calculated", "log10_prefactor_per_second_at_250_C": 12.5, "notes_on_the_results": {"doubts": ["One of its bonds parts where no saddle was located, so its saddle is that of another stage.", "On its path the molecule comes near its periodic image, so the values include that contact.", "Its reaction energy is that of a lower form of the product, to which no way was calculated."]}}, "other_reactions": [{"equation": "Ru(EtCp)(dmpd) → C₁₄H₁₉Ru* + H*, by C–H scission, with the H going to the face's N", "r²SCAN+rVV10": {"reaction_energy_eV": -0.44}, "notes_on_the_results": {"doubts": ["At 250 °C its product mostly falls back."]}}, {"equation": "Ru(EtCp)(dmpd) → Ru(dmpd)* + EtCp*", "doubts": ["Some of these results are doubtful; see the notes after them."], "r²SCAN+rVV10": {"reaction_energy_eV": -2.13}, "notes_on_the_results": {"doubts": ["Another proposed path, which might be lower, came to nothing in DFT.", "On its path the molecule comes near its periodic image, so the values include that contact.", "Its reaction energy is that of a lower form of the product, to which no way was calculated."]}}, {"equation": "Ru(EtCp)(dmpd) → C₁₄H₁₉Ru* + H*, by C–H scission, on the face's metal atoms", "r²SCAN+rVV10": {"reaction_energy_eV": -0.71}}]}, "Si₃N₄": {"cell": "1.16 nm², 105 atoms before the gas, 1×1 k-points and 510 eV", "whole_molecule": {"held_by": "no bond or hydrogen bond, going by distances", "shortest_distances_Å": {"its C to the face's H": 2.32}, "bader_charge_of_the_bound_molecule_e": 0.0, "binding_energy_eV": {"r²SCAN+rVV10": -0.96, "rev-vdW-DF2": -0.83, "optB88-vdW": -1.12, "HSE06-D3(BJ)": -1.09, "ωB97M-V": -1.1, "spread": "0.29 eV (30%)"}, "vibrations": "calculated", "desorption": {"log10_prefactor_per_second_at_250_C": 18.1, "log10_rate_constant_per_second": {"r²SCAN+rVV10": [7.9, 9.9, 11.2], "rev-vdW-DF2": [9.5, 11.2, 12.3], "optB88-vdW": [6.1, 8.4, 9.9], "HSE06-D3(BJ)": [6.4, 8.7, 10.2], "ωB97M-V": [6.4, 8.6, 10.1], "spread": [3.4, 2.8, 2.4]}}}, "fastest_reaction_by_r²SCAN+rVV10_at_250_C": {"equation": "N–H* + Ru(EtCp)(dmpd) → N–Ru(EtCp)* + Hdmpd", "doubts": ["Its rate, and any one energy for its whole equation, let the by-product leave as the product takes its settled form, which has more bonds to the face. No barrier to that was searched for, so the rate is an upper limit.", "Some of these results are doubtful; see the notes after them."], "sort": "exchange of its dmpd with the face's N–H", "lengths_at_its_top_Å": {"N–H, parting": 1.01, "H–C, forming": 2.37, "Ru–N, forming": 3.11}, "vibrations": "calculated", "log10_prefactor_per_second_at_250_C": 13.5, "notes_on_the_results": {"doubts": ["Its saddle is very loose, or another motion's.", "On its path the molecule comes near its periodic image, so the values include that contact."]}}, "other_reactions": [{"equation": "N–H* + Ru(EtCp)(dmpd) → N–Ru(dmpd)* + EtCpH", "doubts": ["Some of these results are doubtful; see the notes after them."], "r²SCAN+rVV10": {"the_same_with_the_product_settled_to_a_lower_form_which_the_rates_do_not_use_eV": 1.32}, "notes_on_the_results": {"doubts": ["On its path the molecule comes near its periodic image, so the values include that contact."]}}]}}, "inhibitor_on_the_clean_surfaces": {"TiN(100)": {"cell": "1.16 nm², 104 atoms before the gas, 3×3 k-points and 510 eV", "whole_molecule": {"held_by": "1 bond between its N and the face's Ti and 1 bond between its C and the face's Ti", "shortest_distances_Å": {"its N to the face's Ti": 2.06, "its C to the face's Ti": 2.26}, "its_most_stretched_bond": "C–C, by 6%", "bader_charge_of_the_bound_molecule_e": -1.06, "binding_energy_eV": {"r²SCAN+rVV10": -1.34, "rev-vdW-DF2": -0.94, "optB88-vdW": -1.07, "spread": "0.40 eV (30%)"}, "vibrations": "calculated", "desorption": {"log10_prefactor_per_second_at_250_C": 18.2, "log10_rate_constant_per_second": {"r²SCAN+rVV10": [2.6, 5.6, 7.6], "rev-vdW-DF2": [7.4, 9.5, 10.9], "optB88-vdW": [5.8, 8.2, 9.8], "spread": [4.8, 3.9, 3.3]}}}, "fastest_reaction_by_r²SCAN+rVV10_at_250_C": {"equation": "pyridine → C₅H₄N* + H*, by C–H scission, on the face's metal atoms", "doubts": ["Some of these results are doubtful; see the notes after them."], "sort": "scission of one of its C–H bonds on the face's metal atoms", "lengths_at_its_top_Å": {"C–H, parting": 1.75}, "bader_charge_of_the_gas's_atoms_at_its_end_e": -1.12, "reaction_energy_eV": {"r²SCAN+rVV10": -0.69, "rev-vdW-DF2": -0.35, "optB88-vdW": -0.56, "spread": "0.34 eV (49%)"}, "vibrations": "calculated", "log10_prefactor_per_second_at_250_C": 14.2, "notes_on_the_results": {"doubts": ["By r²SCAN+rVV10 at 250 °C its H could return within a second, so its rate holds only if that H is carried off."]}}, "other_reactions": [{"equation": "pyridine → C₅H₄N* + H*, by C–H scission, with the H going to the face's N", "r²SCAN+rVV10": {"reaction_energy_eV": -0.17}, "notes_on_the_results": {"doubts": ["At 250 °C its product mostly falls back."]}}]}, "Si₃N₄": {"cell": "1.16 nm², 105 atoms before the gas, 1×1 k-points and 510 eV", "whole_molecule": {"held_by": "1 bond between its N and the face's Si", "shortest_distances_Å": {"its N to the face's Si": 2.22}, "bader_charge_of_the_bound_molecule_e": 0.0, "binding_energy_eV": {"r²SCAN+rVV10": -0.68, "rev-vdW-DF2": -0.63, "optB88-vdW": -0.75, "HSE06-D3(BJ)": -0.72, "ωB97M-V": -0.72, "spread": "0.12 eV (18%)"}, "vibrations": "calculated", "desorption": {"log10_prefactor_per_second_at_250_C": 17.0, "log10_rate_constant_per_second": {"r²SCAN+rVV10": [10.3, 11.6, 12.4], "rev-vdW-DF2": [10.9, 12.1, 12.9], "optB88-vdW": [9.5, 10.9, 11.9], "HSE06-D3(BJ)": [9.8, 11.2, 12.1], "ωB97M-V": [9.8, 11.2, 12.1], "spread": [1.4, 1.2, 1.0]}}}, "reactions": "None was found, of the sorts that are searched."}}, "inhibitor_layers": {"TiN(100)": {"form": "a layer of C₅H₄N from pyridine, held by C–Ti and N–Ti bonds (pyridine → C₅H₄N* + ½ H₂)", "doubts": ["Some of these results are doubtful; see the notes after them."], "molecules_in_the_cell": 8, "molecules_per_nm2": 4.5, "height_Å": 5.4, "bonds_to_the_face": {"C–Ti": {"for_each_molecule": 1.0, "mean_Å": 2.22}, "N–Ti": {"for_each_molecule": 1.0, "mean_Å": 2.19}}, "share_of_the_face_hidden_from_above": 0.89, "widest_opening_from_above_Å": 1.6, "widest_opening_with_one_missing_Å": 2.1, "energy_of_adding_the_first_eV": {"r²SCAN+rVV10": -0.8, "rev-vdW-DF2": -0.61, "optB88-vdW": -0.74, "spread": "0.19 eV (24%)"}, "loss_by_H₂": {"equation": "C₅H₄N* + H₂ → pyridine + H*", "reaction_energy_with_the_by_product_in_the_gas_eV": {"r²SCAN+rVV10": 0.79, "rev-vdW-DF2": 0.69, "optB88-vdW": 0.88, "spread": "0.19 eV (24%)"}, "vibrations": "calculated", "log10_rate_per_molecule_per_second": {"r²SCAN+rVV10": [-2.2, -1.1, -0.3], "rev-vdW-DF2": [-2.5, -1.3, -0.6], "optB88-vdW": [-3.0, -1.7, -0.9], "spread": [0.8, 0.6, 0.6]}}, "notes_on_the_results": {"doubts": ["The program warned of the cell with 1 molecule (density in vacuum).", "The program warned of the cell with 2 molecules (density in vacuum).", "The program warned of the cell with 3 molecules (density in vacuum).", "The program warned of the cell with 4 molecules (density in vacuum).", "The program warned of the cell with 5 molecules (density in vacuum).", "The program warned of the cell with 6 molecules (density in vacuum).", "The program warned of the cell with 7 molecules (density in vacuum).", "The program warned of the cell with 8 molecules (density in vacuum).", "The program warned of the cell with 9 molecules (density in vacuum).", "The program warned of the layer with a hole (density in vacuum)."]}}, "Si₃N₄": {"no_layer": "No layer was built, since by r²SCAN+rVV10 the whole molecule leaves within a second even at 100 °C, and no reaction that was found would leave a lasting product within an hour at 1 kPa and up to 400 °C."}}, "precursor_on_a_full_layer": {"TiN(100)": {"cell": "1.78 nm², with 240 atoms in the slab and its layer, 2×2 k-points and a cutoff of 510 eV", "not_searched": ["The clean face's reaction Ru(EtCp)(dmpd) → C₁₄H₁₉Ru* + H*, by C–H scission, on the face's metal atoms wasn't searched here.", "The clean face's reaction Ru(EtCp)(dmpd) → C₁₄H₁₉Ru* + H*, by C–H scission, with the H going to the face's N wasn't searched here."], "whole_molecule": {"held_by": "no bond or hydrogen bond, going by distances", "shortest_distances_Å": {"its Ru to an inhibitor's H": 2.92}, "height_of_its_Ru_above_the_undisturbed_layer's_highest_heavy_atom_Å": 3.1, "bader_charge_of_the_bound_molecule_e": 0.01, "binding_energy_eV": {"r²SCAN+rVV10": -0.64, "rev-vdW-DF2": -0.55, "optB88-vdW": -0.8, "spread": "0.25 eV (39%)"}, "vibrations": "estimated", "desorption": {"log10_rate_constant_per_second": {"r²SCAN+rVV10": [12.6, "at once", "at once"], "rev-vdW-DF2": ["at once", "at once", "at once"], "optB88-vdW": [10.7, 12.3, "at once"]}}}}}, "precursor_on_a_layer_with_one_molecule_missing": {"TiN(100)": {"cell": "1.78 nm², with 230 atoms in the slab and its layer, 2×2 k-points and a cutoff of 510 eV", "not_searched": ["The clean face's reaction Ru(EtCp)(dmpd) → C₁₄H₁₉Ru* + H*, by C–H scission, on the face's metal atoms wasn't searched here.", "The clean face's reaction Ru(EtCp)(dmpd) → C₁₄H₁₉Ru* + H*, by C–H scission, with the H going to the face's N wasn't searched here."], "whole_molecule": {"held_by": "no bond or hydrogen bond, going by distances", "shortest_distances_Å": {"its Ru to an inhibitor's H": 3.0}, "height_of_its_Ru_above_the_undisturbed_layer's_highest_heavy_atom_Å": 3.2, "bader_charge_of_the_bound_molecule_e": 0.01, "binding_energy_eV": {"r²SCAN+rVV10": -0.68, "rev-vdW-DF2": -0.6, "optB88-vdW": -0.87, "spread": "0.27 eV (40%)"}, "vibrations": "estimated", "desorption": {"log10_rate_constant_per_second": {"r²SCAN+rVV10": [12.1, "at once", "at once"], "rev-vdW-DF2": ["at once", "at once", "at once"], "optB88-vdW": [9.8, 11.6, 12.8]}}}}}, "comparison": {"about": "These are calculated steps on ideal slabs, and no forecast of whether or where a film grows, even where the methods agree. A rule that we built on such steps called 22 of 50 published cases of selective deposition rightly (44%), where always saying “no selectivity” gets 25. What follows comes from the same states as the rates above. The precursor's uptake is how often an empty site gains it for at least a second. Where the bound molecule stays that long, every collision is assumed to count, less any that a calculated saddle before that state turns back. Otherwise it's the collisions times the chance of its likeliest reaction that leaves its central atom there. It has a range where a product can fall back or carry that atom off, or where the whole molecule, if it ignored its neighbours, would fill most sites but leaves within a second, as the further step that uses that state up takes a second or no time. Where r²SCAN+rVV10 has a by-product leave within that second, its calculated exit is the further step, and gives no range. By our own criterion the inhibitor stays where a lone molecule takes the layer's form within 100 s at 100 Pa, and then can't return to the gas within a second. A form that loses an H to a metal, or an acidic one to a bare metallic nitride's N or a metal's adsorbed O (whose hop to the metal is assumed), stays instead unless it's over 0.2 eV uphill in free energy, with that H adsorbed or gone as H₂ at 0.1 Pa, and always where we lack the H's energy. The layer is then taken to be complete, unless heat removes one of its molecules, or takes one over the top of a scission on a metal (other than a β hydrogen's), within a second, which may only thin it, and the precursor then has no rate. Nor has it where a form that wouldn't last crosses such a top, or loses one of two fragments other than H, sooner than it returns to the gas. Otherwise, where no form stays the surface is taken to be clean, though a few molecules may still break there, and where only another form does, whose layer wasn't calculated, the precursor has no rate. A layer is full by our own cut-off on what a further molecule gains, and a missing molecule's site is as it was before the inhibitor came. Further bonds, cross-links and reactions of a molecule's leftover ligands are left out, and only a few sorts of loss were searched. A form that has given off a by-product is assumed not to return, though on a hydroxylated oxide it might, by taking a neighbouring OH's proton.", "the_inhibitor's_fate": {"TiN(100)": {"note": "These leave out its decomposition, which has no calculated rate.", "r²SCAN+rVV10": ["stays unless it decomposes", "stays unless it decomposes", "stays unless it decomposes"], "rev-vdW-DF2": ["stays unless it decomposes", "stays unless it decomposes", "stays but may not fill its layer"], "optB88-vdW": ["stays unless it decomposes", "stays unless it decomposes", "stays unless it decomposes"]}, "Si₃N₄": {"r²SCAN+rVV10": ["doesn't stay", "doesn't stay", "doesn't stay"], "rev-vdW-DF2": ["doesn't stay", "doesn't stay", "doesn't stay"], "optB88-vdW": ["doesn't stay", "doesn't stay", "doesn't stay"], "HSE06-D3(BJ)": ["doesn't stay", "doesn't stay", "doesn't stay"], "ωB97M-V": ["doesn't stay", "doesn't stay", "doesn't stay"]}}, "log10_of_the_precursor's_uptake_on_TiN(100)_over_that_on_Si₃N₄": {"without the inhibitor": {"r²SCAN+rVV10": ["4.3 to 6.9", "2.3 to 4.5", "1.5 to 3.3"], "rev-vdW-DF2": ["0.5 to 3.8", "0.0 to 2.6", "-0.3 to 2.1"], "optB88-vdW": [2.3, 0.8, 0.0], "spread": [4.6, 3.7, 3.3]}}, "at_250_C": {"the inhibitor": "By r²SCAN+rVV10, on TiN(100) the inhibitor stays unless it decomposes, and on Si₃N₄ it doesn't stay. On TiN(100) the layer's form lasts only if the H that it loses is carried off. On TiN(100) H₂ removes a better-held molecule of the layer in about 10^1 s (C₅H₄N* + H₂ → pyridine + H*, +0.8 eV). What that leaves can differ from the calculated gap. On TiN(100) no rate is given for the layer's loss by heat.", "without the inhibitor": "By r²SCAN+rVV10, on TiN(100) the precursor is taken up by reacting (Ru(EtCp)(dmpd) → Ru(EtCp)* + dmpd*), at about 10^-3 s⁻¹, or at about 10^0 s⁻¹ if the product of another path (Ru(EtCp)(dmpd) → C₁₄H₁₉Ru* + H*, by C–H scission, with the H going to the face's N), which can fall back, is used up at once. On TiN(100) part of that reaction's way has no calculated top, so the rate may be too high. On Si₃N₄ the precursor is taken up by reacting (N–H* + Ru(EtCp)(dmpd) → N–Ru(EtCp)* + Hdmpd), at about 10^-5 s⁻¹. On Si₃N₄ part of that reaction's way has no calculated top, so the rate may be too high. On Si₃N₄ that reaction may have an easier way than the one that is given, so the rate may be too low. Its calculated uptake is at least tenfold faster on TiN(100) by r²SCAN+rVV10, but left undecided between the two by rev-vdW-DF2, but within tenfold on the two by optB88-vdW."}}, "run_times": {"about": "Measured hours of all the calculations that this pair draws on, most of which other records share. A card is a GPU.", "programs": ["dft", "dft", "PET-MAD-S 1.6.0", "simple-dftd3 1.7"], "r²SCAN+rVV10": {"core_hours": 1518.37, "card_hours": 1.51}, "rev-vdW-DF2": {"core_hours": 143.2}, "optB88-vdW": {"core_hours": 170.7}, "HSE06-D3(BJ)": {"core_hours": 2.99, "card_hours": 0.06}, "ωB97M-V": {"core_hours": 9.07, "card_hours": 0.15}, "searches, and other runs": {"core_hours": 693.83, "card_hours": 0.22}}}